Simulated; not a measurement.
{"formula": "SrZrN2", "space_group": "I-42d", "property": "orbital make-up of the electronic states", "method": {"name": "r²SCAN, with Löwdin's projections of the states", "program": "our DFT code", "known_error": "In our tests on 61 crystals, our DFT code and VASP agreed within 0.05 eV on a centre and 1 point on a share nine times in ten, but another choice of orbitals often changes a share by 10 to 60% of itself, and typically moves a centre by 0.1 eV, or by 0.3 for an early metal's d and 0.7 for a metal's p."}, "notes": ["Our DFT code projects the states on free atoms' orbitals, made orthogonal by Löwdin's method, and our own script averages over energy, so counts and shares are approximate.", "A shell's centre is the mean energy of the middle 80% of its filled states, over all its element's atoms, and its marks are the means around their 10% and 90% points. Its count includes its share of the bonds, so a formally empty shell has one too.", "What a shell has below the lowest energy that is counted, as in the 2s bands of N, O and F, is left out, so its count can be short.", "Energies are from the valence-band top, and states are counted down to −12 eV. A shell may have gaps between its marks, so its centre is a mean and needn't be a level. Weight in a distant band can pull a mark far out, and the centre too.", "The shares of the highest filled and the lowest empty state are means over any states that are degenerate with them. Those within 0.3 eV can differ, since a flatter band nearby can outweigh that state.", "The empty d shell of Sr is projected on for the shares, and not for the counts.", "The d shell of Sr is wide enough to take in part of the neighbours' states, so its weight in the filled states can be too high.", "The remaining notes are on the crystal's structure and ground state.", "The gap in r²SCAN is typically 20 to 30% too narrow, by our tests."], "caution": "Some of these results are doubtful; see the notes after them.", "structure": {"cell": {"a": 5.82, "c": 8.424}, "sites": [["Sr", "4a", 0, 0, 0], ["Zr", "4b", 0, 0, 0.5], ["N", "8d", 0.3197, 0.25, 0.125]], "relaxed_in": "r²SCAN", "starting_structure": "a calculated one from the Alexandria database"}, "values": {"filled_shells": {"Zr 4d": {"electrons_per_atom": 2.4, "centre_eV": -2.07, "lower_mark_eV": -4.9, "upper_mark_eV": -1.0}, "N 2p": {"electrons_per_atom": 4.4, "centre_eV": -1.44, "lower_mark_eV": -2.5, "upper_mark_eV": -0.4}}, "shares_within_0.3_eV_of_the_valence_band_top_percent": {"N 2p": 89, "Sr 4d": 4, "Zr 4d": 3, "the rest": 4}, "shares_within_0.3_eV_of_the_conduction_band_bottom_percent": {"Zr 4d": 17, "Sr 4d": 5, "N 2p": 1, "the rest": 77}, "shares_of_the_highest_filled_state_percent": {"N 2p": 94, "Sr 4d": 1, "Zr 4d": 1, "the rest": 4}, "shares_of_the_lowest_empty_state_percent": {"Zr 4d": 12, "Sr 4d": 2, "the rest": 86}}, "ground_state": {"method": "r²SCAN", "program": "our DFT code", "energy_above_hull_meV_per_atom": 79, "magnetic_order": "none"}, "notes_on_the_results": {"notes": ["The rest of the states lies in shells that aren't named, such as most elements' outer s, or in no orbital, as between the atoms. At the conduction-band bottom it is so large that the named shells are a poor description. Most metals' empty p shells aren't projected on, so their neighbours' counts and shares take in part of that weight.", "The remaining notes are on the crystal's structure and ground state.", "The crystal lies 79 meV per atom above another structure of this formula, one from the Materials Project in space group P4/nmm.", "Another structure of this formula, one from the Materials Project in space group R-3m, lies 76 meV per atom below the crystal."]}, "run_times": {"this_property": ["Our DFT code, r²SCAN single point with density of states, 2 runs (8 atoms, 6×6×6 k-mesh, 13×13×13 k-mesh for the density of states): 8 to 14 s each on 16 vCPUs (AMD EPYC).", "Of these, the runs added for the analysis of the shells (methods run: r²SCAN) used 3.7 vCPU-minutes.", "Of these, the runs added for the analysis of the band edges (methods run: r²SCAN) used 2.1 vCPU-minutes.", "A calculation may also rest on runs that weren't added for it."]}}